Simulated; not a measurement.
{"property": "core-level binding energies and their shifts (XPS)", "surface": "Si₀.₅Ge₀.₅(100), with OH on each dimer's Si and H on its Ge, on alternate sides of the row", "species": "XeF2 (xenon difluoride), after a reaction on the surface. It is split into Xe (with no bond to the surface), F (bonded to the surface's Ge) and F (bonded to the surface's Si). Within the adsorbate 2 Xe–F bonds opened. Within the slab 1 Ge–Si bond opened.", "structure_from": "r²SCAN+rVV10 in our DFT code relaxed it, after a search with a learned potential. That search was for the whole adsorbate and met this product on the way, so other products may lie lower, and the barrier to it wasn't calculated. In that functional it lies at -6.48 eV from the clean slab and the free adsorbate.", "series": ["Core levels of the products of the adsorption of fluorinating gases on Si₀.₅Ge₀.₅(100), with OH on each dimer's Si and H on its Ge, on alternate sides of the row, changing the gas", "Core levels of the products of the adsorption of XeF2 on the hydroxylated (100) faces of Si and Ge, changing the share of Ge", "Core levels of the products of the adsorption of XeF2 on Si₀.₅Ge₀.₅(100), changing how the surface is ended"], "slab": "The slab was cut from the bulk crystal, with 7 atomic layers and an H-capped back. The lowest 2 layers and their H are held. The best arrangements from annealing with the learned potential PET-MAD-S were at most 0.01 eV lower in DFT. Here its cell has 28 Si, 28 Ge, 24 H, 4 O, Xe and 2 F in all, on 1.22 nm², which makes 0.82 of the added species per nm². The alloy is one random arrangement, with each layer half Ge and every dimer Si–Ge, whereas Ge gathers at a real face.", "definition": "A binding energy is the energy that takes one electron out of that atom's core shell, with the other electrons relaxed and the nuclei held, as in the main line of an X-ray photoelectron spectrum (XPS). It counts from the clean face's vacuum level, with the substrate's own lines held where they are on the clean face, as spectra are aligned in practice. A measured spectrum counts from the sample's Fermi level, and so lies several eV lower, so it's the distances between the lines here, the substrate's included, that compare with one. A shift is this line less the other, so that a positive one is a higher binding energy. Its initial-state part is the change in the depth of the shell's Kohn–Sham level without a hole, and its final-state part is the rest, which is negative where the hole is better screened. Satellites, multiplets and vibrations are left out.", "method": "Plane-wave PAW DFT in VASP 6.6.1, in r²SCAN, HSE06 and PBEsol, all on that one structure, with a cutoff of 450 eV, real-space projectors, Gaussian smearing of 0.05 eV, a shifted 2×2 mesh, and the Coulomb kernel cut off across the vacuum. The PAW files are Si_GW, Ge_d, H, O, Xe_GW and F. Each energy is the difference of two self-consistent total energies, with and without the hole (ΔSCF). The hole is spherical and has no spin, and the rest of the core is frozen. The runs have no spin. The electron leaves the slab. Our own classical correction turns the thin slab, with a hole in every cell, into a thick solid with one hole. It treats the hole as a charge in a layered dielectric (after Komsa and Pasquarello, Phys. Rev. Lett. 110, 095505, 2013), whose permittivity is the slab's own answer to a field in r²SCAN. With a hole the bands' fillings are held, with few or no empty bands, so VASP's warnings of too few bands and of their order are expected. The energy is minimised until a step gains under 3 meV, or for at most 16 steps (twice, if those still gain over 30), in PBEsol from the ground state's orbitals, and then in each other functional from the last one's. That aims at the state which grows out of the ground state, though where the hole pulls an empty level down, electrons can drift into it. Ge's 3d shell is in the valence, so a hole in its 3p shell stands in for one in 3d. HSE06 took one point of that mesh, plus r²SCAN's change from there to the whole mesh. Charges are Bader's, from critic2, and count the hole's own. They're only a rough guide to a shift, since a hole makes its atom's basin swell, and the border between two atoms of one element moves easily. So a species' gain of Bader electrons overstates what the hole draws from the slab, most of all where its atom is bonded to the surface. A bond here is a distance within about 0.4 Å of the sum of two covalent radii.", "scale": "The calculation gives only differences, so each functional is made to match one measured line of each element, which no shift depends on: F 1s at 694.31 eV in HF gas (as given by Beach, 1985); Xe 3d5/2 at 676.7 eV in Xe gas (as given by Schippers et al., 2014); Si 2p3/2 at 107.1 eV in SiH4 gas (our estimate from the 107.3 eV that Ozaki et al., 2016 give for Si 2p, which we take for the doublet's centre); Ge 3d5/2 at 36.85 eV in GeH4 gas (our estimate from the unresolved doublet's 36.9 eV in Perry and Jolly, 1973, on a later calibration).", "known_errors": "Our lab check was on bare and ended faces of Si, Ge, diamond and SiC, small organic molecules on Si and Ge, and bare III–V faces. r²SCAN missed 31 measured shifts between two lines of one element in one sample by 0.12 eV on average, or 25% of their mean size (HSE06 by 0.12 eV and PBEsol by 0.14 eV), and by 0.6 at most, and had the right sign in 24 of the 25 of 0.2 eV or more. It missed 6 distances between lines of unlike elements by 0.17 eV on average, or 0.06% (HSE06 by 0.16 eV and PBEsol by 0.24 eV), and by 0.3 at most. In a change of those from one species or surface to another it missed by 0.23 eV, or 25% of the changes' mean size. That met our own marks. It had no case like this one, with such a species on this sort of substrate, so these values' errors may be larger. On the molecules by which we chose the PAW files, r²SCAN's shifts differed on average from those of all-electron PySCF, whose whole core relaxes, by 0.03 eV for F (3%; 8 molecules; 0.01 eV in the final-state part alone), 0.04 eV for Xe (1%; 2 molecules; 0.05 eV in the final-state part alone), 0.18 eV for Si (7%; 6 molecules; 0.11 eV in the final-state part alone) and 0.04 eV for Ge (1%; 5 molecules; 0.10 eV in the final-state part alone). In tests on a few insulators and semiconductors, a line moved by 0.03 eV on average and 0.16 at most with the holes twice as far apart, at the same coverage (21 holes, in PBEsol); by 0.03 eV on average and 0.10 at most with a thicker slab (9 holes, in PBEsol); by 0.01 eV on average and 0.08 at most with a finer k-mesh (15 holes, in PBEsol); by 0.03 eV on average and 0.13 at most with a cutoff of 600 eV and exact projectors (9 holes, in r²SCAN). Between our thin slabs of one compound, the distance of the substrate's own lines from each other varies by up to about 0.4 eV (0.7 in SrTiO₃). No shift of a surface species from a free molecule was checked against measurements, and such a one also has the error of the face's vacuum level. The lines are for this coverage, and include the field of the species in the other cells. In three PBEsol tests outside metals, a quarter of the coverage moved a line by 0.14 to 0.37 eV, or 14 to 27% of the species' change to the vacuum level. A line also depends on its structure: bonds 0.02 Å shorter moved one molecule's Hf 4f by 0.22 eV.", "substrate": {"about": "Its own lines are of a hole on one atom near the clean slab's middle, which is only 6 Å under its outermost atoms, moved by their initial-state shifts to the mean of that element's atoms there.", "binding_energy_eV": {"Si 2p3/2": {"r²SCAN": 103.64, "HSE06": 103.74, "PBEsol": 103.76}, "Ge 3d5/2": {"r²SCAN": 33.32, "HSE06": 33.42, "PBEsol": 33.37}}, "standard_deviation_of_those_atoms'_levels_in_r²SCAN_eV": {"Si": 0.15, "Ge": 0.1}, "electronic_permittivity_in_the_slab's_middle_in_r²SCAN": 12.2, "change_of_the_vacuum_level_from_the_clean_face's_in_r²SCAN_eV": 0.23}, "lines": [{"line": "F 1s", "atom": "F1", "which_is": "F, bonded to Ge of the surface", "atoms_like_it_with_itself": 1, "bond_lengths_ang": {"surface Ge": [1.8]}, "hydrogen_bonds": ["accepted from O, 1.91 Å from the H"], "height_over_the_clean_face's_outermost_heavy_atom_ang": -1.1, "binding_energy_eV": {"r²SCAN": 688.94, "HSE06": 688.87, "PBEsol": 688.93}, "shifts": [{"from": "free XeF2's F bonded to Xe", "eV": {"r²SCAN": -2.4, "HSE06": -2.35, "PBEsol": -2.53}, "initial-state_part_in_r²SCAN_eV": -0.68, "final-state_part_in_r²SCAN_eV": -1.72}], "in_r²SCAN": {"bader_charge_without_and_with_the_hole_e": [-0.77, -0.04], "species'_gain_of_bader_electrons_with_the_hole": 0.25, "correction_for_the_hole's_images_already_included_eV": 2.4}}, {"line": "Xe 3d5/2", "atom": "Xe2", "which_is": "Xe (which has no bond to the surface)", "atoms_like_it_with_itself": 1, "height_over_the_clean_face's_outermost_heavy_atom_ang": 2.3, "binding_energy_eV": {"r²SCAN": 675.35, "HSE06": 675.34, "PBEsol": 675.32}, "shifts": [{"from": "free XeF2's Xe bonded to 2 F", "eV": {"r²SCAN": -4.27, "HSE06": -4.49, "PBEsol": -4.16}, "initial-state_part_in_r²SCAN_eV": -3.19, "final-state_part_in_r²SCAN_eV": -1.08}], "in_r²SCAN": {"bader_charge_without_and_with_the_hole_e": [0.02, 0.97], "species'_gain_of_bader_electrons_with_the_hole": 0.06, "correction_for_the_hole's_images_already_included_eV": 3.25}}, {"line": "F 1s", "atom": "F3", "which_is": "F, bonded to Si of the surface", "atoms_like_it_with_itself": 1, "bond_lengths_ang": {"surface Si": [1.61]}, "height_over_the_clean_face's_outermost_heavy_atom_ang": -0.5, "binding_energy_eV": {"r²SCAN": 690.27, "HSE06": 690.2, "PBEsol": 690.18}, "shifts": [{"from": "free XeF2's F bonded to Xe", "eV": {"r²SCAN": -1.07, "HSE06": -1.02, "PBEsol": -1.29}, "initial-state_part_in_r²SCAN_eV": 0.13, "final-state_part_in_r²SCAN_eV": -1.2}], "in_r²SCAN": {"bader_charge_without_and_with_the_hole_e": [-0.87, -0.07], "species'_gain_of_bader_electrons_with_the_hole": 0.17, "correction_for_the_hole's_images_already_included_eV": 2.48}}, {"line": "Si 2p3/2", "atom": "Si4", "which_is": "surface Si bonded to O, Si and Ge, and to F of the species", "atoms_like_it_with_itself": 1, "bond_lengths_ang": {"O": [1.64], "Si": [2.35], "Ge": [2.37], "species F": [1.61]}, "height_over_the_clean_face's_outermost_heavy_atom_ang": -1.5, "binding_energy_eV": {"r²SCAN": 105.53, "HSE06": 105.63, "PBEsol": 105.45}, "shifts": [{"from": "the substrate's own line", "eV": {"r²SCAN": 1.9, "HSE06": 1.89, "PBEsol": 1.69}, "initial-state_part_in_r²SCAN_eV": 1.04, "final-state_part_in_r²SCAN_eV": 0.86}], "in_r²SCAN": {"bader_charge_without_and_with_the_hole_e": [1.66, 1.12], "correction_for_the_hole's_images_already_included_eV": 2.36}}, {"line": "Ge 3d5/2", "atom": "Ge5", "which_is": "surface Ge bonded to H and 2 Ge, and to F of the species", "atoms_like_it_with_itself": 1, "bond_lengths_ang": {"H": [1.53], "Ge": [2.44, 2.44], "species F": [1.8]}, "height_over_the_clean_face's_outermost_heavy_atom_ang": -1.4, "binding_energy_eV": {"r²SCAN": 34.47, "HSE06": 34.58, "PBEsol": 34.42}, "shifts": [{"from": "the substrate's own line", "eV": {"r²SCAN": 1.15, "HSE06": 1.16, "PBEsol": 1.05}, "initial-state_part_in_r²SCAN_eV": 0.65, "final-state_part_in_r²SCAN_eV": 0.5}], "in_r²SCAN": {"bader_charge_without_and_with_the_hole_e": [0.9, 0.78], "correction_for_the_hole's_images_already_included_eV": 2.34}}], "agreement_of_the_functionals": {"shifts_whose_sign_they_agree_on": 5, "shifts_whose_sign_they_disagree_on": 0, "their_mean_span": "0.22 eV, or 10% of the shifts' mean size"}, "clean_face's_top_atoms'_binding_energies_in_r²SCAN_eV": ["Si bonded to O and 3 Ge, 1.5 Å deep: 104.56", "Ge bonded to H, 2 Ge and Si, 1.5 Å deep: 33.49", "Si bonded to O, Si and 2 Ge, 1.6 Å deep: 104.53", "Si bonded to O, 2 Si and Ge, 1.6 Å deep: 104.51", "Ge bonded to H, 2 Si and Ge, 1.6 Å deep: 33.48", "Ge bonded to H and 3 Si, 1.6 Å deep: 33.52", "Ge bonded to Si and 3 Ge, 2.7 Å deep: 33.27"], "structure": {"about": "In Å, with z along the outward normal. The atoms with lines are numbered, and the rest of the species and the slab's nearest atoms follow.", "cell_ang": [[11.067, 0.0, 0.0], [0.0, 11.067, 0.0], [0.0, 0.0, 23.0]], "atoms": ["F1 0.00 0.00 0.00", "Xe2 -3.69 6.66 3.39", "F3 -3.22 3.32 0.58", "Si4 -4.13 4.15 -0.46", "Ge5 -1.25 1.25 -0.37", "H -1.58 1.63 1.07", "O -5.20 5.05 0.39", "H 1.07 -0.98 1.25", "H -4.89 5.82 0.88", "Si -2.68 5.45 -1.77", "Ge -5.48 2.62 -1.68", "Ge -2.82 -0.09 -1.67", "Ge 0.05 2.78 -1.75", "O 1.74 -1.66 1.10", "Si 1.96 -1.97 -0.51", "Si 0.15 -2.91 -1.69", "Si 2.86 -0.19 -1.78", "H -1.26 6.70 0.95", "Ge -1.30 -1.50 -3.00"]}, "run_times": ["the ground state of a slab in VASP, in PBEsol and then r²SCAN, with its answer to a field (87 atoms): 1,101 s on 16 vCPUs (AMD EPYC).", "the ground state of a slab in VASP, in PBEsol and then r²SCAN and then HSE06 (87 atoms): 1,181 s on 16 vCPUs (AMD EPYC).", "a core hole of a slab in VASP, in PBEsol and then r²SCAN, 5 runs (87 atoms): 349 to 580 s each on 16 vCPUs (AMD EPYC, Intel Xeon).", "a core hole of a slab in VASP, in PBEsol and then r²SCAN and then HSE06, 5 runs (87 atoms): 702 to 1,282 s each on 16 vCPUs (AMD EPYC, Intel Xeon)."]}